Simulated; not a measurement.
{"formula": "GaGe2Si", "space_group": "I-42d", "property": "Bader charges", "method": {"name": "r²SCAN, with Bader's analysis of the density", "program": "our DFT code", "known_error": "In our tests on over 100 crystals, our DFT code's and VASP's mean charges of an element differed by 0.01 e in the median, and by about 0.3 e at most, in perchlorates, where our DFT code's match a calculation with all the electrons."}, "notes": ["A Bader charge is not an oxidation state: in a salt it's usually smaller, and in an alloy it also counts how the atoms share the space.", "Our own script averages the atoms' charges, and gives any maximum of the density on a bond between two like atoms of a non-metal or metalloid to those atoms.", "Electrons between the atoms, as in an electride, count as an atom's unless the density has a maximum there."], "structure": {"cell": {"a": 5.647, "c": 11.159}, "sites": [["Ga", "4a", 0, 0, 0], ["Ge", "8d", 0.2598, 0.25, 0.125], ["Si", "4b", 0, 0, 0.5]], "relaxed_in": "r²SCAN", "starting_structure": "a calculated one from the Alexandria database"}, "values": {"mean_charges_e": {"Ga": 0.32, "Ge": -0.3, "Si": 0.29}, "mean_basin_volumes_Å3": {"Ga": 19.7, "Ge": 24.6, "Si": 20.0}}, "ground_state": {"method": "r²SCAN", "program": "our DFT code", "energy_above_hull_meV_per_atom": 103, "magnetic_order": "none"}, "run_times": {"this_property": ["Our DFT code, r²SCAN single point with Bader charges (8 atoms, 600 k-points): 25 s on 4 vCPUs (AMD EPYC)."]}}